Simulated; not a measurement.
{"formula": "TlLuTe2", "space_group": "R-3m", "property": "point defect", "of": {"defect": "Mg on Lu's site"}, "method": {"name": "r²SCAN+rVV10 supercell at one k-point, searched from several starting structures in PBEsol, corrected for its size, and set against HSE06's band edges", "program": "VASP 6.6.1, with our DFT code for the band edges and the permittivity, and pydefect 0.10.1 for the correction", "known_error": "Twenty-four acceptors' levels were 0.26 eV from measured ones on average, and mostly too deep; formation energies were 0.5 eV off for Schottky and Frenkel pairs, nearly all in halides, and a like calculation of neutral oxygen vacancies was 0.8 eV off."}, "notes": ["Charges from +1 to −1 were calculated, in a supercell of 48 atoms whose images lie 12.1 Å apart. There, at one mean-value k-point, away from Γ, VASP relaxed eight defect structures with PBEsol, and then, with r²SCAN+rVV10, the best at each charge that the defect held. A relaxation stops, often at its first step in the second functional, once it is predicted to gain under 4 meV more in the first or 8 meV in the second, and that gain is counted. One that runs out of steps may have up to 50 meV left. The size correction (after Kumagai and Oba) uses a static permittivity of 19 to 23 by axis.", "Only the nearest neighbours are listed, so longer bonds may be left out.", "The remaining notes are on the crystal's structure and ground state.", "Without spin–orbit coupling, a narrow gap in r²SCAN+rVV10 of a compound of Sb, Te, Hg or Tl can be too wide as well as too narrow.", "With spin–orbit coupling a gap in r²SCAN+rVV10 is usually too narrow, so it needn't be nearer the real one than the gap without."], "caution": "Some of these results are doubtful; see the notes after them.", "values": {"host_band_gap_eV": 0.96, "stable_charges": [0, -1], "transition_levels": [{"charges": "0/-1", "above_valence_band_eV": 0.01, "below_conduction_band_eV": 0.95, "kind": "shallow acceptor"}], "formation_energy_with_fermi_level_at_valence_band_top_eV": {"0": -0.24, "-1": -0.23}, "formation_energy_with_fermi_level_in_mid_gap_eV": -0.71, "growth_for_these_energies": {"favours_the_defect": "most", "chemical_potentials_from_elements_at_0_K_eV": {"Mg": -1.97, "Lu": -3.95}, "in_equilibrium_with": ["solid MgTe from the Materials Project", "solid MgTe₂ from the Materials Project", "solid Tl₅Te₃ from the Materials Project"]}}, "structure": {"cell": {"a": 4.336, "c": 24.289}, "sites": [["Tl", "3a", 0, 0, 0], ["Lu", "3b", 0, 0, 0.5], ["Te", "6c", 0, 0, 0.2369]], "relaxed_in": "r²SCAN+rVV10", "starting_structure": "a calculated one from the Materials Project"}, "ground_state": {"method": "r²SCAN+rVV10", "program": "our DFT code", "energy_above_hull_meV_per_atom": 0, "magnetic_order": "none"}, "notes_on_the_results": {"notes": ["Its formation energy is below zero at every Fermi level, so either the crystal takes up this defect in bulk, or a competing phase that would limit it isn't listed.", "Aligned by the mean electrostatic potential, HSE06's valence-band top lies 0.07 eV below r²SCAN+rVV10's, and its conduction-band bottom 0.16 eV above r²SCAN+rVV10's, whose gap is 0.73 eV with the supercell's settings. These values leave out spin–orbit coupling, which narrows the ground state's gap by 0.14 eV. Unless it is said below, a deep level stays put while those edges move, so its depth changes by that edge's shift.", "The level (0/−1) is shallow: no deeper state of its hole was found by a search that began in PBEsol, and a hydrogen-like model with a calculated band mass of 0.21 free-electron masses binds it by under 0.01 eV.", "At a charge of −1, it has 6 Te at 3.02 Å, where Lu had 6 Te at 3.03 Å."]}, "run_times": {"this_property": ["Our DFT code, r²SCAN single point, 2 runs (4 atoms): 6 s (81 k-points) and 7 s (338 k-points) on 4 vCPUs.", "Our DFT code, r²SCAN single point with band energies, 2 runs (4 atoms, 196 k-points): 7 s (bands at 14 k-points) and 10 s (bands at 99 k-points) on 4 vCPUs.", "Our DFT code, HSE06 single point with band energies (4 atoms, 108 k-points, bands at 3 k-points): 43 s on 16 vCPUs (Intel Xeon).", "Our DFT code, r²SCAN single point with band energies (4 atoms, 196 k-points, bands at 4 k-points): 11 s on 4 vCPUs (Intel Xeon).", "Our DFT code, r²SCAN DFPT Γ-point phonons, permittivity and Born charges with their ground state (4 atoms, 108 k-points, 256-point k-mesh for the density and further k-points of its own for the field's response): 3.2 min on 4 vCPUs (Intel Xeon).", "pydefect, finite-size charge corrections, 7 runs: 2 s each on 4 vCPUs (AMD EPYC), summing to 14 s.", "Its runs, timed or not, include those on the perfect crystal, and any on an element, but not those behind its hull of competing phases."]}}